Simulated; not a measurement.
{"material": "amorphous Si₇₆Al₂₄ oxynitride with 13% N", "family": "silicate glasses and oxynitrides", "design": {"base": "Si", "second": "Al", "second_percent": 24, "third": null, "third_percent": 0, "fourth": null, "fourth_percent": 0, "nitrogen": 13}, "nominal_atomic_percent": {"Al": 8.68, "N": 8.3, "O": 55.54, "Si": 27.48}, "method": "One cell of this glass, which learned potentials quenched from the melt and DFT then relaxed. One cell's values scatter about the glass's. Springs kept the hot anions from pairing. So fast a quench leaves more disorder than a real glass has, and the composition may really crystallise or unmix. VASP then calculated the cells in r²SCAN+rVV10 at one k-point, without spin. A cell counts as relaxed if no force is over 0.15 eV/Å. A learned potential proposes how the ions follow a strain or a field, and directions in which it slides are pinned. That can leave one cell's modulus a fifth too high. The moduli are Voigt's averages, an upper bound. Neighbours are counted within 1.32 times the cation's usual distance to its three nearest anions, and their means are over the cations. The mean bond length averages each kind of bond's median. The formation energy is from the elements' crystals and molecules, whose runs had their own cutoff and k-meshes, with no correction. The electrons' responses are plain r²SCAN's. The spectrum is of independent electrons on a finer mesh, with the empty bands raised by HSE06's shift. Tauc's line is fitted where α is 30,000 to 200,000 per cm, and no gap is given where it ends well below the cells' lowest transitions. The index is at 633 nm, from ε∞ in a finite field, with that spectrum's dispersion.", "check_against_measurements": {"summary": "Against measurements on dense films and bulk glasses of oxides and oxynitrides, this method's mean error, and its root-mean-square error in a change, were: density 1% low and 5% (45 cases); Young's modulus 18% low and 21% (29 cases); index 1% high and 3% (34 cases); dielectric constant κ 3% low and 37% (76 cases); Tauc gap 13% low and 23% (31 cases, and 1 with no value). Over amorphous materials of all sorts, they were 1% high and 2% for 50 bond lengths, and 1% high and 13% for 53 coordination numbers. No formation energy or thermal conductivity was compared.", "properties": {"density": {"bar": "met", "least_change_taken_as_resolved": "12%"}, "Young's modulus": {"bar": "missed, with an error in a change of 21% (23% among films), against a bar of 11% and 64% for predicting no change", "least_change_taken_as_resolved": "26%"}, "refractive index": {"bar": "missed, with an error in a change of 4.1% among films, against a bar of 3.5% and 19% for predicting no change", "least_change_taken_as_resolved": "7%"}, "dielectric constant κ": {"bar": "missed, with an error in a change of 37% (45% among films), against a bar of 15% and 90% for predicting no change", "least_change_taken_as_resolved": "57%"}, "Tauc gap": {"bar": "missed, with an error in a change of 23%, against a bar of 9% and 39% for predicting no change", "least_change_taken_as_resolved": "26%"}, "mean bond length": {"bar": "missed, with an error in a change of 2.7% among films, against a bar of 2% and 22% for predicting no change", "least_change_taken_as_resolved": "4%"}, "mean coordination number": {"bar": "missed, with an error in a change of 13% (15% among films), against a bar of 10% and 69% for predicting no change", "least_change_taken_as_resolved": "17%"}}}, "atoms_in_the_cell": {"Al": 10, "N": 8, "O": 57, "Si": 27}, "density_g_per_cm3": 2.341, "youngs_modulus_gpa": 81.069, "mean_coordination": 3.973, "mean_bond_length_angstrom": 1.665, "formation_energy_ev_per_atom": -2.704, "static_dielectric_constant": 4.733, "refractive_index": 1.541, "tauc_gap_ev": 6.125, "bulk_modulus_gpa": 47.063, "shear_modulus_gpa": 33.419, "electronic_dielectric_constant": 2.342, "hse06_gap_between_levels_at_gamma_ev": 4.475, "failures": [], "structure_from_the_learned_potential": {"cubic_cell_side_angstrom": 11.329, "positions_angstrom": {"Al": [[8.536, 2.358, 5.344], [11.04, 0.49, 5.92], [3.617, 0.268, 8.537], [8.368, 0.747, 10.285], [11.117, 3.563, 6.046], [5.674, 5.527, 0.918], [0.565, 7.716, 1.051], [7.731, 5.092, 2.357], [4.666, 2.532, 8.307], [3.554, 2.212, 4.043]], "N": [[3.006, 1.886, 8.299], [0.146, 3.358, 1.613], [7.161, 6.436, 1.343], [6.963, 1.359, 5.222], [7.165, 1.317, 2.5], [5.183, 3.097, 3.695], [9.89, 11.121, 2.103], [2.383, 7.687, 1.66]], "O": [[6.724, 5.387, 3.935], [4.661, 9.189, 10.814], [4.808, 2.818, 10.038], [4.436, 5.498, 2.417], [8.584, 10.964, 4.302], [6.509, 10.07, 9.229], [10.83, 7.671, 6.43], [3.905, 5.683, 7.683], [1.143, 0.723, 6.825], [5.14, 7.813, 8.641], [1.249, 3.376, 6.864], [1.433, 9.346, 6.069], [4.31, 6.198, 0.107], [5.076, 1.731, 0.933], [9.283, 6.934, 11.048], [2.052, 5.118, 0.873], [11.053, 4.993, 10.682], [6.257, 5.82, 6.487], [9.397, 2.109, 3.543], [2.021, 9.508, 10.516], [2.481, 7.444, 8.894], [6.147, 10.085, 4.477], [3.609, 8.027, 6.552], [4.248, 5.144, 5.094], [7.66, 1.924, 11.278], [0.11, 0.424, 4.219], [10.968, 9.135, 0.841], [1.169, 9.774, 2.87], [2.463, 2.64, 2.844], [5.348, 0.736, 8.089], [6.585, 3.917, 1.372], [8.096, 3.983, 5.543], [9.932, 6.562, 8.593], [0.357, 9.085, 8.458], [8.586, 6.561, 5.999], [9.309, 10.8, 10.828], [5.285, 3.536, 7.093], [6.943, 7.862, 10.477], [10.042, 2.014, 6.163], [8.356, 8.958, 1.111], [7.911, 0.885, 8.664], [3.813, 10.553, 5.72], [3.203, 10.351, 1.326], [0.994, 0.773, 1.703], [11.22, 3.763, 4.32], [3.12, 10.026, 8.109], [3.738, 0.286, 10.418], [2.514, 2.336, 0.265], [4.66, 0.665, 3.732], [3.096, 2.043, 5.622], [11.21, 6.237, 1.625], [10.441, 4.952, 6.729], [10.343, 10.326, 6.508], [7.255, 10.499, 6.776], [3.794, 9.294, 3.498], [0.463, 7.408, 10.459], [9.25, 4.471, 2.622]], "Si": [[0.398, 4.906, 0.874], [3.395, 10.12, 11.097], [9.619, 9.974, 0.857], [5.809, 8.714, 9.775], [9.961, 6.416, 6.932], [1.374, 8.437, 9.491], [4.583, 10.427, 4.325], [0.014, 9.141, 6.85], [7.939, 7.553, 0.385], [3.173, 6.22, 1.263], [6.622, 2.227, 1.127], [2.098, 2.026, 6.905], [2.936, 9.506, 6.583], [10.45, 6.398, 10.099], [10.414, 3.44, 3.014], [6.08, 1.687, 3.814], [5.095, 4.757, 3.785], [0.225, 11.143, 2.766], [1.546, 2.289, 1.605], [4.871, 4.984, 6.614], [7.509, 5.447, 5.568], [7.262, 10.998, 5.25], [6.762, 11.233, 8.13], [2.623, 9.23, 2.372], [8.747, 0.655, 3.007], [3.788, 7.256, 7.965], [3.973, 1.91, 11.061]]}}, "structure_relaxed_by_dft": {"cubic_cell_side_angstrom": 11.334, "positions_angstrom": {"Al": [[8.554, 2.364, 5.332], [11.053, 0.502, 5.914], [3.62, 0.274, 8.539], [8.408, 0.786, 10.285], [11.134, 3.581, 6.034], [5.675, 5.524, 0.913], [0.558, 7.716, 1.061], [7.726, 5.09, 2.351], [4.68, 2.53, 8.319], [3.565, 2.198, 4.044]], "N": [[3.007, 1.897, 8.307], [0.151, 3.352, 1.607], [7.153, 6.44, 1.347], [6.971, 1.368, 5.234], [7.171, 1.321, 2.504], [5.183, 3.096, 3.696], [9.894, 11.115, 2.11], [2.38, 7.693, 1.65]], "O": [[6.719, 5.386, 3.938], [4.662, 9.189, 10.843], [4.82, 2.815, 10.049], [4.435, 5.5, 2.421], [8.602, 10.988, 4.322], [6.475, 10.074, 9.225], [10.823, 7.686, 6.442], [3.903, 5.675, 7.696], [1.139, 0.741, 6.832], [5.126, 7.802, 8.668], [1.275, 3.393, 6.829], [1.439, 9.347, 6.084], [4.312, 6.19, 0.097], [5.082, 1.706, 0.935], [9.285, 6.942, 11.065], [2.054, 5.113, 0.867], [11.045, 4.99, 10.688], [6.258, 5.818, 6.493], [9.409, 2.11, 3.545], [2.022, 9.519, 10.516], [2.463, 7.45, 8.891], [6.163, 10.093, 4.478], [3.619, 8.023, 6.561], [4.242, 5.144, 5.101], [7.665, 1.936, 11.28], [0.123, 0.433, 4.219], [10.978, 9.139, 0.835], [1.171, 9.775, 2.875], [2.456, 2.627, 2.859], [5.351, 0.75, 8.092], [6.57, 3.916, 1.371], [8.096, 3.983, 5.534], [9.924, 6.564, 8.604], [0.349, 9.103, 8.469], [8.589, 6.557, 6.003], [9.305, 10.816, 10.834], [5.289, 3.533, 7.099], [6.95, 7.878, 10.486], [10.066, 2.03, 6.143], [8.362, 8.964, 1.123], [7.922, 0.882, 8.669], [3.825, 10.54, 5.711], [3.192, 10.369, 1.328], [0.988, 0.766, 1.7], [11.206, 3.792, 4.312], [3.131, 10.037, 8.109], [3.749, 0.284, 10.417], [2.523, 2.326, 0.274], [4.666, 0.666, 3.737], [3.121, 2.015, 5.63], [11.219, 6.23, 1.635], [10.461, 4.964, 6.737], [10.355, 10.345, 6.503], [7.252, 10.506, 6.785], [3.815, 9.298, 3.48], [0.459, 7.411, 10.47], [9.243, 4.454, 2.587]], "Si": [[0.4, 4.902, 0.873], [3.397, 10.128, 11.105], [9.624, 9.978, 0.853], [5.802, 8.717, 9.791], [9.961, 6.424, 6.942], [1.363, 8.443, 9.502], [4.599, 10.428, 4.317], [0.013, 9.155, 6.859], [7.937, 7.559, 0.397], [3.172, 6.221, 1.256], [6.624, 2.226, 1.13], [2.111, 2.034, 6.906], [2.948, 9.505, 6.588], [10.446, 6.405, 10.113], [10.415, 3.441, 3.0], [6.09, 1.693, 3.826], [5.088, 4.756, 3.789], [0.221, 11.143, 2.768], [1.547, 2.28, 1.608], [4.868, 4.982, 6.619], [7.505, 5.448, 5.561], [7.272, 11.012, 5.261], [6.762, 11.24, 8.142], [2.626, 9.233, 2.369], [8.752, 0.655, 3.005], [3.781, 7.249, 7.979], [3.982, 1.9, 11.069]]}}, "run_times": ["melt and quench on the learned potential PET-MAD-S 1.6 (with VASP's single points, to correct its pressure), 6 runs (97 to 102 atoms): 6,839 to 7,556 s each on 4 vCPUs (AMD EPYC).", "r²SCAN+rVV10 relaxation in VASP, 6 runs (97 to 102 atoms): 289 to 490 s each on 16 vCPUs (AMD EPYC).", "r²SCAN response to a field in VASP, 4 runs (97 to 102 atoms): 682 to 2,407 s each on 16 vCPUs (AMD EPYC, Intel Xeon).", "r²SCAN response to a field in VASP (again, by damped steps, as the Born charges had missed their sum rule), 2 runs (97 to 102 atoms): 2,057 to 2,524 s each on 16 vCPUs (AMD EPYC).", "r²SCAN+rVV10 force constants in VASP, 4 runs (97 to 102 atoms): 341 to 771 s each on 16 vCPUs (AMD EPYC, Intel Xeon).", "r²SCAN+rVV10 elastic constants in VASP, 6 runs (97 to 102 atoms): 564 to 1,112 s each on 16 vCPUs (AMD EPYC, Intel Xeon).", "HSE06 levels in VASP, 4 runs (97 to 102 atoms): 85 to 241 s each on 16 vCPUs (AMD EPYC, Intel Xeon).", "r²SCAN optical spectrum in VASP, 4 runs (97 to 102 atoms): 500 to 699 s each on 16 vCPUs (AMD EPYC)."]}